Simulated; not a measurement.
{"formula": "RbH2PO4", "space_group": "I-42d", "property": "the elastic constants, and the bulk, shear and Young's moduli, in HSE06+D3", "method": {"name": "small strains in HSE06, starting from the crystal as relaxed in HSE06+D3", "program": "dft", "run_in": "HSE06+D3", "in_general": "The crystal is relaxed in HSE06, with D3 dispersion if its ground state is in HSE06+D3 or has layers, chains or molecules, and strained slightly along each independent direction, in its magnetic order. Each cell's atoms are relaxed on a coarse k-mesh, and r²SCAN's change of stress on a fine one corrects for that, except in magnetic, correlated or nearly gapless insulators. The moduli are Hill's means at 0 K. The DFT code relaxes the crystal and each strained cell's atoms, and gives the stresses. Our own scripts combine them and fit the constants.", "caveats": ["In the real crystal, the H of each of the shortest hydrogen bonds lies in one of two places at random. Here it lies midway between them."]}, "structure": {"cell": {"a": 7.487, "c": 7.214}, "sites": [["Rb", "4a", 0, 0, 0], ["H", "8d", 0.3616, 0.25, 0.125], ["P", "4b", 0, 0, 0.5], ["O", "16e", 0.0909, 0.6424, 0.8714]], "relaxed_in": "HSE06+D3", "starting_structure": "a calculated one from the Materials Project"}, "values": {"bulk_modulus_in_HSE06+D3_in_GPa": null, "shear_modulus_in_HSE06+D3_in_GPa": null, "Young's_modulus_in_HSE06+D3_in_GPa": null}, "notes_on_the_results": {"notes": ["There are no elastic constants in HSE06+D3. The strained cells are first relaxed in r²SCAN+rVV10, from the hybrid's structure. There a strain of about 1% moves atoms by up to 0.23 Å, too far for the stresses to be taken as linear in it, and one cell gains 8 meV per atom by that. So in that functional, and at that lattice, the crystal is very soft along that motion, or unstable."]}, "run_times": {"this_calculation": ["r²SCAN+rVV10 relaxation in a fixed cell for the elastic constants, 5 runs (16 atoms, 5×5×5 k-mesh): from 84 s (6 steps) to 5.7 min (21 steps) on 16 vCPUs, summing to 16 min."]}}